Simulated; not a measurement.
{"formula": "Ba7Pt5", "space_group": "C2/m", "property": "orbital make-up of the electronic states", "method": {"name": "r²SCAN, with Löwdin's projections of the states", "program": "our DFT code", "known_error": "In our tests on 61 crystals, our DFT code and VASP agreed within 0.05 eV on a centre and 1 point on a share nine times in ten, but another choice of orbitals often changes a share by 10 to 60% of itself, and typically moves a centre by 0.1 eV, or by 0.3 for an early metal's d and 0.7 for a metal's p."}, "notes": ["Our DFT code projects the states on free atoms' orbitals, made orthogonal by Löwdin's method, and our own script averages over energy, so counts and shares are approximate.", "A shell's centre is the mean energy of the middle 80% of its filled states, over all its element's atoms, and its marks are the means around their 10% and 90% points. Its count includes its share of the bonds, so a formally empty shell has one too.", "Energies are from the Fermi level, and states are counted down to −12 eV, or −17 for Ba 5p. A shell may have gaps between its marks, so its centre is a mean and needn't be a level. Weight in a distant band can pull a mark far out, and the centre too.", "Densities of states are of both spins, and are converged to about 5%, except beside narrow peaks and in dips. Those at the Fermi level are averaged over about 0.1 eV, so beside a steep edge they take in its tail.", "The rest of the states lies in shells that aren't named, such as most elements' outer s, or in no orbital, as between the atoms. Most metals' empty p shells aren't projected on, so their neighbours' counts and shares take in part of that weight.", "The empty d shell of Ba is projected on for the shares, and not for the counts.", "The d shell of Ba is wide enough to take in part of the neighbours' states, so its weight at the Fermi level can be too high.", "These states are calculated without spin–orbit coupling, which would split Ba 5p and Pt 5d."], "structure": {"cell": {"a": 14.926, "b": 4.433, "c": 13.352, "beta": 105.46}, "sites": [["Ba", "2a", 0, 0, 0], ["Ba", "4i", 0.1551, 0, 0.549], ["Ba", "4i", 0.2383, 0, 0.8568], ["Ba", "4i", 0.4597, 0, 0.7157], ["Pt", "2d", 0, 0.5, 0.5], ["Pt", "4i", 0.1942, 0, 0.313], ["Pt", "4i", 0.3835, 0, 0.0741]], "relaxed_in": "r²SCAN", "starting_structure": "a calculated one from the Alexandria database"}, "values": {"filled_shells": {"Ba 5p": {"electrons_per_atom": 6.0, "centre_eV": -13.89, "lower_mark_eV": -14.2, "upper_mark_eV": -13.7}, "Pt 5d": {"electrons_per_atom": 9.5, "centre_eV": -2.66, "lower_mark_eV": -3.1, "upper_mark_eV": -2.3}}, "states_at_the_fermi_level_per_eV_per_atom": 0.49, "mean_states_per_eV_per_atom_in_ranges_from_the_fermi_level": {"−1.5 to 0 eV": 0.22, "−0.3 to 0 eV": 0.59, "0 to 0.3 eV": 0.51, "0 to 1.5 eV": 0.76}, "shares_at_the_fermi_level_percent": {"Ba 5d": 62, "Pt 5d": 5, "the rest": 33}, "states_at_the_fermi_level_per_eV_per_atom_of_its_element": {"Ba 5d": 0.53, "Pt 5d": 0.057}}, "ground_state": {"method": "r²SCAN", "program": "our DFT code", "energy_above_hull_meV_per_atom": 35, "magnetic_order": "none"}, "notes_on_the_results": {"notes": ["Within 1.5 eV of the Fermi level the density of states, per eV and atom and averaged over about 0.1 eV, is highest (1.22) at +1.40 eV. Unaveraged, it is under 0.002, as in a gap or a very light band, from about −2.07 to −0.92 eV."]}, "run_times": {"this_property": ["Our DFT code, r²SCAN single point with density of states, 2 runs (12 atoms, 243 k-points, 1,280-point k-mesh for the density of states): 1.7 min each on 16 vCPUs (AMD EPYC).", "Of these, the runs added for the analysis of the shells (methods run: r²SCAN) used 27 vCPU-minutes.", "Of these, the runs added for the analysis of the Fermi level (methods run: r²SCAN) used 27 vCPU-minutes.", "A calculation may also rest on runs that weren't added for it."]}}